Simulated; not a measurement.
{"formula": "K2Th2S5", "space_group": "Cmce", "property": "Bader charges", "method": {"name": "r²SCAN+rVV10, with Bader's analysis of the density", "program": "our DFT code", "known_error": "In our tests on over 100 crystals, our DFT code's and VASP's mean charges of an element differed by 0.01 e in the median, and by about 0.3 e at most, in perchlorates, where our DFT code's match a calculation with all the electrons."}, "notes": ["A Bader charge is not an oxidation state: in a salt it's usually smaller, and in an alloy it also counts how the atoms share the space.", "Our own script averages the atoms' charges, and gives any maximum of the density on a bond between two like atoms of a non-metal or metalloid to those atoms.", "The values leave out spin–orbit coupling.", "The remaining notes are on the crystal's structure and ground state.", "The gap in r²SCAN+rVV10 is typically 20 to 30% too narrow, by our tests.", "With spin–orbit coupling a gap in r²SCAN+rVV10 is usually too narrow, so it needn't be nearer the real one than the gap without."], "values": {"mean_charges_e": {"K": 0.82, "Th": 2.34, "S": -1.26}, "mean_basin_volumes_Å3": {"K": 21.3, "Th": 20.1, "S": 30.3}}, "structure": {"cell": {"a": 15.236, "b": 7.846, "c": 7.852}, "sites": [["K", "8d", 0.2062, 0, 0], ["Th", "8f", 0, 0.1643, 0.3357], ["S", "4a", 0, 0, 0], ["S", "16g", 0.1155, 0.1452, 0.6449]], "relaxed_in": "r²SCAN+rVV10", "starting_structure": "a calculated one from the Alexandria database"}, "ground_state": {"method": "r²SCAN+rVV10", "program": "our DFT code", "energy_above_hull_meV_per_atom": 22, "magnetic_order": "none"}, "run_times": {"this_property": ["Our DFT code, r²SCAN+rVV10 single point with Bader charges (18 atoms, 90 k-points): 8 s on 16 vCPUs (AMD EPYC)."]}}